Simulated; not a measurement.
{"material": "amorphous SiO₂/largely crystalline HfO₂ with an oxide layer of 75% Lu and 25% Dy", "family": "dipole layers between amorphous silica and largely crystalline hafnia", "design": {"dopant": "Dy", "codopant": "Lu", "share": 75}, "added_cations_1e14_per_cm2": {"Dy": 1.81, "Lu": 5.44}, "method": "Learned potentials made this structure. NEP89 quenched the two films, and PET-MAD relaxed them, and then, with every mass set to 25 u, melted the middle of the stack at 5000 K, held it at 3200 K for 4.5 ps, cooled it to 1400 K in 9 ps and then to 100 K, and relaxed it. r²SCAN in our DFT code at 500 eV (PAW, Γ point, dipole correction) then relaxed it for up to 12 steps, towards 0.12 eV/Å. Atoms tagged 0 stayed where the potentials put them, and those tagged 2 moved as one body. The undoped stacks' and crystalline oxides' values were calculated beforehand in our DFT code, with the same PAW files. A threshold shift is the vacuum step of a blank, which is the same stack with a layer of HfO₂, less this stack's. The learned potential is poor for open 4f shells, so it melted Y in place of Dy, and only the DFT relaxation tells the two apart. There Dy is trivalent, with its 4f electrons held in the core, so their levels are left out of the gap.", "check_against_measurements": "This method missed its check: for six elements, differences between mean shifts were 0.32 V off, where 0.25 was allowed and predicting no change gives 0.44. That supports a large change's direction, and not its size. The other quantities are unchecked. Measured with Dy alone, in other stacks: about −0.25 V from a 1 nm cap, of which an unknown share reached the interface (Van Elshocht et al., Journal of Vacuum Science and Technology B 27, 209, 2009). No measured shift was compared for Lu.", "limits": "There is no silicon channel, gate metal or fixed charge, and the layer was put at the interface by hand. The potentials have no explicit long-range electrostatics. PET-MAD's energies favour large dipoles more than r²SCAN's do, so it probably exaggerates differences between layers. The slab's free faces can set its gap. The melt's height is fixed by an assumed volume for each oxide, which the added thickness mostly repeats.", "note": "This is one small glass. Its step scatters from glass to glass by 0.6 to 1.2 V, depending on the layer, so only the mean of many is a prediction. A state's shares are as our DFT code divides it among the atoms, and another division would give other shares.", "caution": "Some of these results are doubtful; see the notes after them.", "zero_of_the_shifts": "The blank only adds HfO₂ to HfO₂, which should shift nothing, yet its vacuum step lies 0.26 ± 0.05 V from that of the stack with no layer, for an unknown cause. So the zero of these shifts is unsure by about that much, and those from the blank were mostly more negative than the measured ones.", "threshold_shift_of_all_cells_V": {"mean": -0.384, "standard_error": 0.072, "cells": 127, "mean_from_the_stack_with_no_layer": -0.117}, "r2SCAN": {"vacuum_step_hafnia_less_silica_eV": -1.887, "slab_gap_eV": 4.507, "highest_filled_state_shares": {"O": 0.91, "Si": 0.02, "Hf": 0.0, "Lu": 0.07, "Dy": 0.0}, "lowest_empty_state_shares": {"O": 0.37, "Si": 0.0, "Hf": 0.62, "Lu": 0.0, "Dy": 0.0}, "threshold_shift_V": 0.11, "largest_force_left_eV_per_angstrom": 0.091, "dopants": {"Dy": {"effective_coordination_number": 5.89, "oxygen_bond_angstrom": 2.253, "share_of_its_oxygens_on_Si": 0.25, "share_of_its_oxygens_on_Hf": 0.58}, "Lu": {"effective_coordination_number": 4.42, "oxygen_bond_angstrom": 2.156, "share_of_its_oxygens_on_Si": 0.79, "share_of_its_oxygens_on_Hf": 0.25}}, "Si_O_Si_bridges": 38, "oxygens_on_one_Si": 20, "O_O_bonds": 0}, "structure_from_the_learned_potentials": {"cell_angstrom": [10.5, 10.5, 29.0], "elements": "O O Si O Si Si Si O O O O Si O O O O O O O Si O Si O Si O Si Si O O Si O Si O O O O O Si O O Si O Si Si O O Si O O O O Si Si O O O Si O Si O O O O O O O O Si O Si Si O O O O O Hf O O Hf Hf Hf O O Hf O O O O O Hf O O Hf Hf Hf Hf O O O O O Hf O Hf O O O Hf O O O O O O O Hf Hf Hf Hf Hf O Hf Hf O O O O O O Hf O O Hf O O O Hf O O Hf O O O O O O O O O Lu Lu Lu Lu Lu O Lu Dy O O O O Dy O", "tags": "10101110010010010110101010010010010000111011101000000100111001110110001011212111111121122221121212111121122121122222111111212111111121111221111111111111111111111111", "positions_angstrom": [[3.745, 1.383, 9.85], [4.858, 1.587, 7.474], [4.845, 6.687, 9.34], [4.294, 5.002, 6.552], [6.958, 2.41, 14.061], [1.513, 2.8, 12.014], [9.625, 1.07, 15.982], [9.667, 4.363, 5.956], [8.791, 8.791, 8.1], [0.88, 1.724, 10.979], [9.619, 6.216, 7.62], [8.195, 3.984, 6.577], [3.979, 5.693, 10.258], [8.882, 0.385, 5.005], [7.023, 5.058, 6.221], [7.037, 4.527, 10.402], [2.601, 3.229, 5.74], [3.238, 4.608, 19.385], [9.195, 2.963, 10.409], [2.325, 1.642, 5.841], [5.207, 5.831, 17.396], [7.65, 1.052, 5.851], [4.731, 7.332, 15.158], [9.894, 7.629, 8.356], [5.998, 7.134, 12.839], [5.708, 5.776, 6.809], [1.197, 8.036, 6.08], [8.56, 6.183, 12.259], [0.794, 8.129, 7.678], [0.125, 5.529, 6.526], [7.748, 8.579, 11.44], [8.999, 10.402, 8.105], [2.305, 1.253, 7.444], [4.428, 4.682, 12.628], [0.942, 1.291, 5.099], [7.701, 0.554, 7.403], [5.988, 5.991, 8.396], [3.509, 1.893, 8.351], [5.551, 7.752, 10.333], [5.537, 9.802, 12.109], [3.229, 5.293, 11.652], [0.524, 9.231, 5.228], [6.141, 8.36, 11.676], [6.192, 7.381, 14.516], [8.062, 3.455, 13.322], [8.339, 3.732, 8.174], [9.61, 3.534, 14.028], [3.242, 3.494, 8.361], [4.696, 9.592, 6.917], [5.389, 7.23, 6.147], [7.774, 2.646, 5.798], [4.857, 0.524, 6.216], [4.173, 8.086, 6.825], [6.816, 2.024, 9.838], [3.883, 7.493, 8.318], [3.593, 0.827, 5.232], [7.79, 3.311, 9.656], [6.807, 8.868, 14.541], [9.084, 7.524, 11.504], [1.544, 5.079, 7.186], [6.196, 0.616, 5.318], [7.044, 0.836, 14.242], [4.066, 1.506, 15.329], [9.796, 7.423, 10.03], [0.556, 6.672, 5.46], [9.393, 0.426, 9.577], [9.914, 4.934, 14.666], [10.387, 0.167, 5.585], [2.803, 8.039, 5.964], [2.924, 4.26, 6.956], [9.76, 1.489, 10.762], [10.269, 0.291, 7.196], [5.226, 2.826, 20.748], [8.706, 1.065, 21.163], [6.281, 4.57, 22.171], [5.026, 3.127, 17.601], [2.006, 6.316, 23.148], [5.225, 6.313, 20.743], [8.42, 1.043, 17.17], [1.722, 6.319, 19.414], [4.024, 3.155, 14.131], [4.063, 1.194, 17.458], [9.077, 0.939, 12.094], [8.686, 8.086, 21.153], [9.691, 1.067, 22.926], [7.755, 2.764, 19.447], [3.262, 8.072, 19.438], [6.279, 1.069, 22.178], [8.477, 2.817, 23.272], [3.336, 8.068, 23.109], [7.169, 6.322, 21.553], [0.6, 1.087, 16.521], [0.296, 3.13, 13.046], [2.006, 9.813, 23.152], [4.264, 8.063, 21.268], [7.169, 2.818, 21.553], [1.718, 2.825, 19.416], [8.475, 6.311, 23.268], [7.782, 6.326, 19.48], [7.981, 4.557, 17.515], [10.304, 9.792, 18.513], [6.022, 8.115, 18.262], [9.693, 4.568, 22.913], [6.023, 0.999, 18.128], [6.945, 2.766, 17.484], [3.332, 1.065, 23.099], [0.254, 2.809, 22.21], [3.289, 4.616, 15.254], [7.169, 9.819, 21.556], [8.669, 4.549, 21.16], [2.74, 6.315, 21.292], [8.474, 9.813, 23.279], [0.254, 6.315, 22.212], [0.253, 9.813, 22.221], [6.278, 8.069, 22.18], [0.966, 4.562, 23.986], [4.249, 4.572, 21.256], [4.28, 1.069, 21.275], [6.934, 9.722, 17.598], [9.295, 4.564, 19.208], [3.606, 4.59, 17.32], [2.757, 2.246, 12.928], [9.691, 8.068, 22.922], [9.37, 8.07, 19.178], [3.334, 4.569, 23.098], [5.243, 9.817, 20.736], [0.819, 1.046, 19.98], [2.76, 9.832, 21.295], [2.468, 6.32, 17.496], [2.547, 2.787, 17.58], [7.083, 6.416, 17.523], [3.346, 1.036, 19.381], [0.966, 1.068, 23.995], [9.409, 1.044, 19.222], [0.794, 8.071, 19.968], [0.772, 4.572, 19.967], [10.199, 2.826, 18.604], [2.005, 2.814, 23.146], [0.965, 8.062, 23.993], [7.851, 9.871, 19.448], [1.805, 9.8, 19.412], [10.206, 6.302, 18.545], [2.606, 9.852, 17.516], [2.746, 2.811, 21.274], [2.111, 4.142, 11.324], [6.426, 3.126, 15.398], [9.835, 8.261, 12.762], [0.793, 7.543, 15.252], [8.35, 8.111, 17.296], [9.24, 2.396, 15.137], [6.74, 4.968, 12.294], [9.457, 6.89, 14.506], [2.66, 6.93, 14.428], [5.381, 1.294, 11.033], [4.867, 10.127, 14.484], [7.28, 6.411, 15.228], [8.437, 9.969, 13.302], [1.25, 9.641, 15.727], [9.563, 10.192, 15.095], [5.734, 2.557, 12.922], [2.549, 6.512, 12.428], [2.969, 9.146, 14.526], [4.066, 7.977, 17.403], [5.098, 9.88, 16.579]]}, "structure_after_r2SCAN": {"cell_angstrom": [10.5, 10.5, 29.0], "elements": "O O Si O Si Si Si O O O O Si O O O O O O O Si O Si O Si O Si Si O O Si O Si O O O O O Si O O Si O Si Si O O Si O O O O Si Si O O O Si O Si O O O O O O O O Si O Si Si O O O O O Hf O O Hf Hf Hf O O Hf O O O O O Hf O O Hf Hf Hf Hf O O O O O Hf O Hf O O O Hf O O O O O O O Hf Hf Hf Hf Hf O Hf Hf O O O O O O Hf O O Hf O O O Hf O O Hf O O O O O O O O O Lu Lu Lu Lu Lu O Lu Dy O O O O Dy O", "tags": "10101110010010010110101010010010010000111011101000000100111001110110001011212111111121122221121212111121122121122222111111212111111121111221111111111111111111111111", "positions_angstrom": [[3.769, 1.365, 9.835], [4.858, 1.587, 7.474], [4.909, 6.76, 9.33], [4.294, 5.002, 6.552], [7.362, 2.349, 13.983], [1.82, 2.681, 11.797], [10.208, 1.088, 15.75], [9.667, 4.363, 5.956], [8.791, 8.791, 8.1], [1.066, 1.726, 10.731], [9.619, 6.216, 7.62], [8.195, 3.984, 6.577], [4.069, 5.827, 10.301], [8.882, 0.385, 5.005], [7.023, 5.058, 6.221], [7.115, 4.495, 10.387], [2.601, 3.229, 5.74], [3.902, 4.563, 19.173], [9.296, 2.951, 10.359], [2.325, 1.642, 5.841], [5.841, 5.762, 17.28], [7.65, 1.052, 5.851], [5.169, 7.175, 15.068], [9.894, 7.629, 8.356], [6.25, 7.103, 12.725], [5.708, 5.776, 6.809], [1.197, 8.036, 6.08], [8.758, 6.118, 12.157], [0.794, 8.129, 7.678], [0.125, 5.529, 6.526], [7.977, 8.57, 11.404], [8.999, 10.402, 8.105], [2.305, 1.253, 7.444], [4.676, 4.545, 12.484], [0.942, 1.291, 5.099], [7.701, 0.554, 7.403], [5.988, 5.991, 8.396], [3.509, 1.893, 8.351], [5.708, 7.846, 10.24], [5.746, 9.776, 12.086], [3.422, 5.24, 11.653], [0.524, 9.231, 5.228], [6.367, 8.352, 11.592], [6.595, 7.283, 14.38], [8.444, 3.381, 13.185], [8.339, 3.732, 8.174], [10.0, 3.512, 13.847], [3.242, 3.494, 8.361], [4.696, 9.592, 6.917], [5.389, 7.23, 6.147], [7.774, 2.646, 5.798], [4.857, 0.524, 6.216], [4.173, 8.086, 6.825], [6.894, 1.982, 9.865], [3.883, 7.493, 8.318], [3.593, 0.827, 5.232], [7.857, 3.274, 9.652], [7.246, 8.755, 14.445], [9.28, 7.465, 11.467], [1.544, 5.079, 7.186], [6.196, 0.616, 5.318], [7.436, 0.775, 14.182], [4.531, 1.429, 15.15], [9.946, 7.412, 9.992], [0.556, 6.672, 5.46], [9.424, 0.414, 9.567], [10.331, 4.933, 14.427], [10.387, 0.167, 5.585], [2.803, 8.039, 5.964], [2.924, 4.26, 6.956], [9.931, 1.499, 10.67], [10.269, 0.291, 7.196], [5.948, 2.762, 20.523], [9.424, 0.955, 20.927], [7.007, 4.499, 21.936], [5.673, 3.041, 17.527], [2.732, 6.245, 22.913], [5.952, 6.24, 20.505], [9.083, 1.001, 17.006], [2.406, 6.256, 19.191], [4.274, 3.02, 13.924], [4.726, 1.132, 17.29], [9.432, 0.95, 12.076], [9.414, 8.032, 20.916], [10.417, 0.997, 22.691], [8.474, 2.689, 19.262], [3.938, 7.983, 19.239], [7.005, 0.999, 21.943], [9.203, 2.746, 23.038], [4.062, 7.997, 22.874], [7.895, 6.251, 21.318], [1.216, 1.143, 16.178], [0.716, 2.996, 12.951], [2.732, 9.743, 22.916], [4.992, 7.989, 21.043], [7.896, 2.748, 21.318], [2.391, 2.748, 19.231], [9.201, 6.241, 23.033], [8.492, 6.297, 19.258], [8.64, 4.496, 17.336], [11.037, 9.695, 18.165], [6.711, 8.076, 17.99], [10.419, 4.497, 22.678], [6.714, 0.904, 17.917], [7.596, 2.7, 17.314], [4.058, 0.995, 22.864], [0.981, 2.739, 21.975], [3.753, 4.486, 15.137], [7.896, 9.749, 21.321], [9.387, 4.496, 20.929], [3.461, 6.245, 21.068], [9.201, 9.743, 23.044], [0.98, 6.244, 21.977], [0.979, 9.743, 21.986], [7.005, 7.999, 21.945], [1.692, 4.492, 23.751], [4.969, 4.505, 21.028], [5.017, 1.0, 21.054], [7.608, 9.664, 17.279], [9.997, 4.489, 18.976], [4.283, 4.501, 17.146], [3.132, 2.056, 12.605], [10.417, 7.997, 22.687], [10.051, 7.994, 18.912], [4.06, 4.499, 22.863], [5.974, 9.743, 20.502], [1.491, 0.944, 19.759], [3.501, 9.754, 21.084], [3.116, 6.268, 17.243], [3.198, 2.699, 17.414], [7.708, 6.329, 17.325], [4.045, 0.967, 19.203], [1.692, 0.997, 23.76], [10.098, 0.952, 18.975], [1.451, 8.007, 19.748], [1.457, 4.51, 19.761], [10.897, 2.746, 18.402], [2.731, 2.744, 22.911], [1.691, 7.991, 23.758], [8.583, 9.76, 19.152], [2.504, 9.719, 19.244], [10.91, 6.227, 18.315], [3.262, 9.824, 17.38], [3.469, 2.747, 21.054], [2.365, 4.079, 11.202], [6.995, 3.084, 15.353], [10.099, 8.178, 12.692], [1.156, 7.476, 15.281], [9.023, 7.966, 16.962], [9.688, 2.42, 15.02], [6.994, 4.894, 12.297], [9.845, 6.9, 14.488], [3.006, 6.725, 14.592], [5.408, 1.295, 11.029], [5.228, 10.022, 14.35], [7.679, 6.275, 15.039], [8.816, 9.927, 13.218], [1.684, 9.535, 15.806], [10.044, 10.172, 14.947], [6.078, 2.534, 12.922], [2.736, 6.318, 12.603], [3.41, 8.973, 14.641], [4.708, 7.952, 17.198], [5.708, 9.846, 16.4]]}, "notes_on_the_results": {"known_limit": "Where our DFT code holds a lanthanide's 4f shell in the core, it uses pslibrary's PAW files with an added f projector. That projector was set by agreement with VASP, so a repeat in VASP isn't wholly independent. "}, "run_times": ["melt and quench of 2 cells with the learned potential PET-MAD, 64 runs (164 atoms): 2,667 to 5,602 s each on 4 vCPUs (AMD EPYC, Intel Xeon).", "r²SCAN relaxation in our DFT code, 127 runs (164 atoms): 112 to 2,844 s each on 16 vCPUs (AMD EPYC, Intel Xeon).", "HSE06 single point in our DFT code, 4 runs (164 atoms): 563 to 2,771 s each on 16 vCPUs (AMD EPYC, Intel Xeon)."]}